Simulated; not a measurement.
{"formula": "InSe", "space_group": "Fm-3m", "property": "electron–phonon coupling and superconductivity", "method": {"name": "An attempt at harmonic phonons and their coupling to the electrons by linear response in r²SCAN, without spin–orbit coupling", "program": "dft", "known_error": "In our tests, several metals that have been made had an imaginary phonon in PBEsol, and of the 48 that didn't, three had one in r²SCAN."}, "caution": "The crystal's structure or ground state is in some doubt; see the notes after the results.", "values": {"electron_phonon_coupling_lambda": null, "superconducting_temperature_K": null}, "structure": {"cell": {"a": 5.862}, "sites": [["In", "4a", 0, 0, 0], ["Se", "4b", 0.5, 0.5, 0.5]], "relaxed_in": "r²SCAN", "starting_structure": "a calculated one from the Materials Cloud three-dimensional crystals database, as copied in the data set Massive Atomic Diversity"}, "ground_state": {"method": "r²SCAN", "program": "dft", "energy_above_hull_meV_per_atom": 134, "magnetic_order": "none"}, "notes_on_the_results": {"notes": ["No value is given. In r²SCAN it has an imaginary harmonic phonon, of 3.7i meV at q = (0.33, 0.33, 0.33) in the reciprocal axes of the cell that is given. The crystal may distort, or be held by its atoms' own motion, or the functional may be wrong. A mode this small can also come from too few k-points. In that phonon, Se has 100% of the atoms' mean square displacement. Of the mean square motion between Se and its nearest neighbours (In), 33% is along the bonds and the rest across them. The run stops at the first phonon past about 2.5i meV, so any that it hadn't reached may be more strongly imaginary.", "The remaining notes are on the crystal's structure and ground state.", "The crystal lies 134 meV per atom above another structure of this formula, one from the Materials Project in space group P6_3/mmc."]}, "run_times": {"this_property": ["r²SCAN single point (2 atoms, 6×6×6 k-mesh): 2 s on 4 vCPUs (Intel Xeon 6975P-C).", "r²SCAN relaxation, 2 runs (2 atoms, 2 steps): 7 s (12×12×12 k-mesh) and 10 s (16×16×16 k-mesh) on 4 vCPUs (Intel Xeon).", "r²SCAN DFPT electron–phonon coupling with its ground state, Boltzmann resistivity and Eliashberg equations, stopped early after an imaginary phonon (2 atoms, 9×9×9 k-mesh, 3×3×3 q-mesh): 52 s on 16 vCPUs (AMD EPYC).", "Together these used 15 vCPU-minutes."]}}